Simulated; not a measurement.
{"formula": "Si0.867Ir0.133C", "space_group": "F-43m", "property": "random alloy", "of": {"alloy": "Si1-xIrxC", "x": 0.133}, "method": {"name": "r²SCAN on a special quasirandom cell of 60 atoms, at 0 K and without the entropy of mixing", "program": "The DFT code, and icet 4.0 for the arrangement", "known_error": "We have no test on such alloys, and in our tests on eight alloys of two metals, the mixing energy missed the measured or fitted one by 17 meV per atom on average, and by 48 in Cu–Au."}, "notes": ["Si and Ir differ by an odd number of valence electrons. The cell has no spin and no defect to compensate that, where a real alloy may trap or compensate its carriers.", "The cell holds only 4 Ir atoms, so it is a rough stand-in for a random alloy.", "The distances are means over each shared site's 4 nearest atoms."], "structure": {"cell": {"a": 4.404}, "sites": [[{"Si": 0.867, "Ir": 0.133}, "4a", 0, 0, 0], ["C", "4c", 0.25, 0.25, 0.25]], "relaxed_in": "r²SCAN", "starting_structure": "one between the relaxed SiC and IrC, both begun in the structure of SiC, which is a measured one from the Crystallography Open Database"}, "values": {"mixing_energy_meV_per_atom": 149.1, "interaction_parameter_eV_per_shared_site": 2.581, "formation_energy_eV_per_atom": -0.047, "density_g_per_cm3": 4.82, "volume_Å3_per_atom": 10.68, "volume_above_vegards_law_percent": 1.0, "mean_nearest_neighbour_distances_Å": {"Si–C": 1.89, "Ir–C": 2.01}}, "ground_state": {"method": "r²SCAN", "program": "dft", "energy_above_hull_meV_per_atom": 270}, "notes_on_the_results": {"notes": ["The cell has no gap in r²SCAN, so HSE06 wasn't run.", "Among measured and predicted phases the hull is of SiC (P6_3mc), Ir4Si5 (P2_1/m) and C, and lies 121 meV per atom below the end members in this structure, from which the mixing energy is taken.", "The mixing energy takes the end members on the cell's own k-points, and would be 149.1 meV per atom with them on their usual meshes. In our tests on small cells of metals, the k-points left errors of up to 4 meV per atom in the mixing energy.", "Neither end member was found to have moments, and the cell was calculated without spin. Another cell, which was started with parallel spins on Ir, gave a mixing energy of 149.1 meV per atom, at x = 0.133.", "The structure is the supercell's average, in SiC's symmetry, and the atoms lie up to 0.19 Å from its sites. A learned potential took the relaxation's first steps, and DFT finished it.", "The formation energy is relative to diamond Si, fcc Ir and graphite."]}, "run_times": {"this_property": ["r²SCAN single point, 2 runs (2 atoms): 6 s (12×12×12 k-mesh) and 9 s (432 k-points, spin-polarised) on 4 vCPUs (Intel Xeon).", "r²SCAN relaxation (2 atoms, 432 k-points, 4 steps): 5 s on 4 vCPUs (Intel Xeon).", "r²SCAN single point with band energies, 4 runs (2 atoms, 432 k-points): from 3 s (bands at 4 k-points) to 6 s (bands at 23 k-points) on 4 vCPUs (Intel Xeon), summing to 19 s.", "The learned potential PET-MAD, first guess at the structure, which DFT may not use (2 atoms): 11 s on 4 vCPUs (AMD EPYC).", "r²SCAN single point, 7 runs (2 atoms): from 4 s (13×13×13 k-mesh, spin-polarised, light settings) to 67 s (5,400 k-points) on 4 vCPUs, summing to 2.3 min.", "r²SCAN single point, 2 runs (60 atoms, 180 k-points): 2.0 to 2.5 min each on 16 vCPUs (Intel Xeon).", "r²SCAN relaxation, 4 runs (2 atoms): from 4 s (11×11×11 k-mesh, 2 steps) to 18 s (20×20×20 k-mesh, 5 steps) on 4 vCPUs, summing to 37 s.", "r²SCAN relaxation, 3 runs (60 atoms, 80 k-points, 7 steps): from 3.8 min to 11 min (spin-polarised) on 16 vCPUs (Intel Xeon), summing to 24 min.", "r²SCAN single point with band energies (2 atoms, 12×12×12 k-mesh, bands at 256 k-points): 8 s on 4 vCPUs (Intel Xeon).", "The learned potential PET-OMat, relaxations of the shaken end members, with the choice of their supercell (60 atoms): 36 s on 4 vCPUs (AMD EPYC).", "icet and the learned potential PET-OMat, search for a special quasirandom structure, and its relaxation to start DFT from (60 atoms): 35 s on 4 vCPUs (AMD EPYC).", "Together these used 8.0 vCPU-hours.", "Its runs, timed or not, include those on its pure end members."]}}